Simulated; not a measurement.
{"formula": "AcNpO4(OH)2", "space_group": "P-1", "property": "orbital make-up of the electronic states", "method": {"name": "r²SCAN, with Löwdin's projections of the states", "program": "our DFT code", "known_error": "In our tests on 61 crystals, our DFT code and VASP agreed within 0.05 eV on a centre and 1 point on a share nine times in ten, but another choice of orbitals often changes a share by 10 to 60% of itself, and typically moves a centre by 0.1 eV, or by 0.3 for an early metal's d and 0.7 for a metal's p."}, "notes": ["Our DFT code projects the states on free atoms' orbitals, made orthogonal by Löwdin's method, and our own script averages over energy, so counts and shares are approximate.", "A shell's centre is the mean energy of the middle 80% of its filled states, over all its element's atoms, and its marks are the means around their 10% and 90% points. Its count includes its share of the bonds, so a formally empty shell has one too.", "What a shell has below the lowest energy that is counted, as in the 2s bands of N, O and F, is left out, so its count can be short.", "Energies are from the valence-band top, and states are counted down to −12 eV. A shell may have gaps between its marks, so its centre is a mean and needn't be a level. Weight in a distant band can pull a mark far out, and the centre too.", "In reality the 5f states of Np are much changed by spin–orbit coupling and by correlation, which are left out, so their figures are only a rough guide.", "The shares of the highest filled and the lowest empty state are means over any states that are degenerate with them. Those within 0.3 eV can differ, since a flatter band nearby can outweigh that state.", "The rest of the states lies in shells that aren't named, such as most elements' outer s, or in no orbital, as between the atoms. Most metals' empty p shells aren't projected on, so their neighbours' counts and shares take in part of that weight.", "The d shells of Ac and Np are wide enough to take in part of the neighbours' states, so their weight in the filled states can be too high.", "The f shell of Ac is empty in the free atom, so its count is mixed in from other states, and its weight in the filled states depends much on the projection.", "The remaining notes are on the crystal's structure and ground state.", "Where empty 5f levels set the gap, that in r²SCAN can be far narrower than a hybrid functional's, and we haven't tested it against measurement.", "With spin–orbit coupling a gap in r²SCAN is usually too narrow, so it needn't be nearer the real one than the gap without."], "values": {"filled_shells": {"Ac 6d": {"electrons_per_atom": 0.9, "centre_eV": -2.65, "lower_mark_eV": -4.7, "upper_mark_eV": -0.8}, "Ac 5f": {"electrons_per_atom": 0.4, "centre_eV": -1.93, "lower_mark_eV": -4.4, "upper_mark_eV": -0.5}, "Np 6d": {"electrons_per_atom": 1.7, "centre_eV": -3.26, "lower_mark_eV": -4.9, "upper_mark_eV": -2.1}, "Np 5f": {"electrons_per_atom": 3.5, "centre_eV": -1.96, "lower_mark_eV": -3.2, "upper_mark_eV": -0.5}, "O 2p": {"electrons_per_atom": 4.5, "centre_eV": -2.18, "lower_mark_eV": -4.5, "upper_mark_eV": -0.5}, "H 1s": {"electrons_per_atom": 0.3, "centre_eV": -5.2, "lower_mark_eV": -5.5, "upper_mark_eV": -3.9}}, "shares_within_0.3_eV_of_the_valence_band_top_percent": {"O 2p": 77, "Np 5f": 13, "Ac 5f": 1, "Ac 6d": 1, "the rest": 7}, "shares_within_0.3_eV_of_the_conduction_band_bottom_percent": {"Np 5f": 99, "O 2p": 1}, "shares_of_the_highest_filled_state_percent": {"O 2p": 77, "Np 5f": 14, "Ac 5f": 2, "the rest": 7}, "shares_of_the_lowest_empty_state_percent": {"Np 5f": 99}}, "structure": {"cell": {"a": 4.848, "b": 5.799, "c": 5.841, "alpha": 67.05, "beta": 74.42, "gamma": 67.17}, "sites": [["Ac", "1a", 0, 0, 0], ["Np", "1h", 0.5, 0.5, 0.5], ["O", "2i", 0.1078, 0.7324, 0.7235], ["O", "2i", 0.2405, 0.5285, 0.2934], ["O", "2i", 0.4539, 0.1713, 0.7399], ["H", "2i", 0.0662, 0.3115, 0.2787]], "relaxed_in": "r²SCAN", "starting_structure": "a calculated one from the Alexandria database"}, "ground_state": {"method": "r²SCAN", "program": "our DFT code", "energy_above_hull_meV_per_atom": 23, "magnetic_order": "none"}, "run_times": {"this_property": ["Our DFT code, r²SCAN single point with density of states (10 atoms, 150 k-points, 1,573-point k-mesh for the density of states): 52 s on 16 vCPUs (Intel Xeon)."]}}